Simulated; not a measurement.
{"formula": "CsRa2Ni2F9", "space_group": "R3m", "property": "refractive index and optical absorption", "method": {"name": "r²SCAN+U by independent particles, moved to HSE06's gap, without excitons, local fields, phonons or spin–orbit coupling", "program": "dft", "known_error": "We have no test on magnets, and in our tests on 54 other crystals with direct gaps over 1.2 eV, it missed the refractive index measured below the gap by 3% on average."}, "notes": ["In a magnet one shift for all transitions is crude, and those within an ion's own shell, which colour many such crystals, are missing.", "The onsets share the error of HSE06's gap. In our tests on 44 magnetic insulators of 3d metals, HSE06 missed the measured gap, mostly an edge of absorption, by 0.7 eV on average, and was usually too wide.", "Coordinates of k are in the reciprocal axes of the conventional cell.", "The remaining notes are on the crystal's structure and ground state.", "Nearly all the compounds of Ra from which the hull is built are copies of like elements' compounds, so a missing competing phase is likelier than usual.", "In our tests on five chlorides and bromides, the gap in r²SCAN with a U was up to 1.5 eV too narrow. We have tested no fluoride, whose gap may be several eV too narrow.", "r²SCAN+U can choose the wrong magnetic order, or give one to a crystal that really has none."], "values": {"refractive_index_at_long_wavelengths": 1.6, "electronic_permittivity": 2.56, "refractive_index_at_589_nm": 1.61, "birefringence_at_long_wavelengths": 0.006, "birefringence_at_589_nm": 0.006, "abbe_number": 79, "onset_of_direct_absorption_at_1_per_μm_eV": 6.41, "onset_above_band_gap_eV": 0.04, "onset_of_direct_absorption_at_10_per_μm_eV": 6.7, "direct_absorption_at_589_nm_per_μm": 0, "efficiency_of_an_ideal_solar_cell_0.5_μm_thick_by_direct_absorption_percent": 0.0}, "structure": {"cell": {"a": 5.913, "c": 21.69}, "sites": [["Cs", "3a", 0, 0, 0], ["Ra", "3a", 0, 0, 0.2151], ["Ra", "3a", 0, 0, 0.4209], ["Ni", "3a", 0, 0, 0.6047], ["Ni", "3a", 0, 0, 0.8264], ["F", "9b", 0.1611, 0.8389, 0.5448], ["F", "9b", 0.167, 0.833, 0.317], ["F", "9b", 0.1639, 0.8361, 0.7796]], "relaxed_in": "r²SCAN+U (U = 2.4 eV on Ni)", "starting_structure": "a guess, made by putting other elements into another crystal's structure, with its cell estimated from like compounds, by learned potentials and a fit to DFT's volumes"}, "ground_state": {"method": "r²SCAN+U", "program": "dft", "energy_above_hull_meV_per_atom": 5, "magnetic_order": "ferrimagnetic"}, "notes_on_the_results": {"notes": ["Every transition is moved up by 1.13 eV, which makes the least direct gap 6.37 eV, as in HSE06. That is also its band gap.", "The transition across r²SCAN+U's least direct gap, at the zone-boundary point k = (0.5, 0, 0.5), is forbidden or nearly so: its Kane energy 2|p|²/m is under 0.01 eV. No transition at that point up to 3.0 eV higher has a mean Kane energy of 1 eV.", "The polarisations' onsets lie close together: their spread, from where one reaches 1 per μm to where all do, is 0.06 eV.", "Up to 13 eV, the mean ε₂, smoothed by 0.1 eV, has a peak of 0.67 at 6.8 eV.", "The remaining notes are on the crystal's structure and ground state.", "Its opposed Ni moments are equal, as in an antiferromagnet, and it counts as ferrimagnetic only because no symmetry relates their sites."]}, "run_times": {"this_property": ["HSE06 single point with band energies (14 atoms, 25 k-points, bands at 4 k-points, spin-polarised): 48 s on 32 vCPUs (Intel Xeon).", "r²SCAN+U single point with independent-particle optics, 2 runs (14 atoms, 196 k-points, spin-polarised): 2.4 min (1 k-point for the optics, 49 empty bands) and 30 min (66 empty bands, k·p interpolation between the k-points) on 4 vCPUs (Intel Xeon).", "Together these used 2.6 vCPU-hours."]}}